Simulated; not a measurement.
{"formula": "Sc2CSb", "space_group": "R-3m", "property": "Mössbauer parameters", "of": {"nucleus": "121Sb"}, "method": {"name": "r²SCAN", "program": "dft", "known_error": "In our tests its isomer shifts missed 16 measured ones by 0.5 mm/s on average, and its quadrupole couplings missed 83 measured ones of various elements, three of them Sb's, by 10% in the median."}, "notes": ["The parameters are for atoms at rest. Velocities are for the γ ray of 37.13 keV. The coupling is eQVzz, for the ground level's tabulated quadrupole moment Q of −543 mb (Stone, IAEA, INDC(NDS)-0833, 2021).", "The isomer shift is against InSb, from the density at the nucleus by a straight line that is fitted to the measured shifts of 16 sites. In our tests that line put InSb itself at +0.47 mm/s, and not at zero. How well it ranks similar crystals hasn't been tested.", "Spin–orbit coupling is left out, which can move the gradients at and beside Sb. In our tests it moved some heavy elements' by next to nothing, and Bi's in Bi₂Se₃ by over half."], "values": {"sites": {"Sb": {"isomer_shift_mm_per_s": -0.61, "quadrupole_coupling_mm_per_s": 15.04, "Vzz_1e21_V_per_m2": -34.3, "asymmetry": 0, "Vzz_axis": "along c"}}}, "structure": {"cell": {"a": 3.422, "c": 21.378}, "sites": [["Sc", "6c", 0, 0, 0.2775], ["C", "3a", 0, 0, 0], ["Sb", "3b", 0, 0, 0.5]], "relaxed_in": "r²SCAN", "starting_structure": "a calculated one from the Alexandria database"}, "ground_state": {"method": "r²SCAN", "program": "dft", "energy_above_hull_meV_per_atom": 18, "magnetic_order": "none"}, "notes_on_the_results": {"notes": ["By Löwdin's projections, Sb's valence shell holds 1.69 s and 3.70 p electrons, of which the p orbital along the axis of Vzz holds 1.47 electrons, and the two across it 1.11 each on average. These counts move charge from anions to cations, so they compare only between sites with like neighbours, and to about 0.03 electron. In our tests such counts followed large changes of a gradient, but not always those of about 10%. In a few test crystals an s electron was worth about −19 mm/s of shift, and a p electron +1.", "The remaining notes are on the crystal's structure and ground state.", "Another structure of this formula, one from OQMD in space group P6_3/mmc, lies 13 meV per atom below the crystal."]}, "run_times": {"this_property": ["r²SCAN single point with electric field gradients (4 atoms, 17,150 k-points): 20 s on 16 vCPUs (AMD EPYC).", "r²SCAN single point with electric field gradients (4 atoms, 5,776 k-points): 28 s on 4 vCPUs (AMD EPYC).", "r²SCAN single point (4 atoms, 3,200 k-points): 19 s on 4 vCPUs (AMD EPYC).", "Together these used 8.5 vCPU-minutes."]}}